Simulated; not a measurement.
{"formula": "Y3Ru4Si12", "space_group": "Cmce", "property": "orbital make-up of the electronic states", "method": {"name": "r²SCAN, with Löwdin's projections of the states", "program": "our DFT code", "known_error": "In our tests on 61 crystals, our DFT code and VASP agreed within 0.05 eV on a centre and 1 point on a share nine times in ten, but another choice of orbitals often changes a share by 10 to 60% of itself, and typically moves a centre by 0.1 eV, or by 0.3 for an early metal's d and 0.7 for a metal's p."}, "notes": ["Our DFT code projects the states on free atoms' orbitals, made orthogonal by Löwdin's method, and our own script averages over energy, so counts and shares are approximate.", "A shell's centre is the mean energy of the middle 80% of its filled states, over all its element's atoms, and its marks are the means around their 10% and 90% points. Its count includes its share of the bonds, so a formally empty shell has one too.", "Energies are from the Fermi level, and states are counted down to −12 eV, or −17 for Y 4d and Si 3p. A shell may have gaps between its marks, so its centre is a mean and needn't be a level. Weight in a distant band can pull a mark far out, and the centre too.", "Densities of states are of both spins, and are converged to about 5%, except beside narrow peaks and in dips. Those at the Fermi level are averaged over about 0.1 eV, so beside a steep edge they take in its tail.", "The rest of the states lies in shells that aren't named, such as most elements' outer s, or in no orbital, as between the atoms. Most metals' empty p shells aren't projected on, so their neighbours' counts and shares take in part of that weight.", "The d shell of Y is wide enough to take in part of the neighbours' states, so its weight in the filled states and at the Fermi level can be too high."], "values": {"filled_shells": {"Y 4d": {"electrons_per_atom": 2.2, "centre_eV": -3.69, "lower_mark_eV": -8.7, "upper_mark_eV": -1.1}, "Ru 4d": {"electrons_per_atom": 7.6, "centre_eV": -3.29, "lower_mark_eV": -5.9, "upper_mark_eV": -1.4}, "Si 3p": {"electrons_per_atom": 2.7, "centre_eV": -4.6, "lower_mark_eV": -9.4, "upper_mark_eV": -1.5}}, "states_at_the_fermi_level_per_eV_per_atom": 0.2, "mean_states_per_eV_per_atom_in_ranges_from_the_fermi_level": {"−1.5 to 0 eV": 0.28, "−0.3 to 0 eV": 0.18, "0 to 0.3 eV": 0.19, "0 to 1.5 eV": 0.39}, "shares_at_the_fermi_level_percent": {"Si 3p": 33, "Ru 4d": 30, "Y 4d": 23, "the rest": 14}, "states_at_the_fermi_level_per_eV_per_atom_of_its_element": {"Y 4d": 0.3, "Ru 4d": 0.29, "Si 3p": 0.11}}, "structure": {"cell": {"a": 18.462, "b": 8.107, "c": 8.111}, "sites": [["Y", "4a", 0, 0, 0], ["Y", "8e", 0.25, 0.2467, 0.25], ["Ru", "8d", 0.1689, 0, 0], ["Ru", "8f", 0, 0.127, 0.6273], ["Si", "8d", 0.2944, 0, 0], ["Si", "8f", 0, 0.1661, 0.3342], ["Si", "16g", 0.1171, 0.004, 0.7271], ["Si", "16g", 0.1171, 0.2271, 0.5053]], "relaxed_in": "r²SCAN", "starting_structure": "a calculated one from the Materials Project"}, "ground_state": {"method": "r²SCAN", "program": "our DFT code", "energy_above_hull_meV_per_atom": 6, "magnetic_order": "none"}, "notes_on_the_results": {"notes": ["Within 1.5 eV of the Fermi level the density of states, per eV and atom and averaged over about 0.1 eV, is highest (0.53) at +0.65 eV. Within 1.5 eV of the Fermi level it is lowest (0.072) at −0.35 eV."]}, "run_times": {"this_property": ["Our DFT code, r²SCAN single point with density of states (38 atoms, 5×5×5 k-mesh, 648-point k-mesh for the density of states): 2.1 min on 16 vCPUs (AMD EPYC)."]}}